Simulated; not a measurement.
{"formula": "TlFe2PdCl8", "space_group": "C2/m", "property": "magnetic ground state among collinear orders", "method": {"name": "r²SCAN+U+rVV10 (U = 2.5 eV on Fe)", "program": "dft", "known_error": "On oxides and halides with a U in our tests, it told rightly whether a magnet has a net moment or is an antiferromagnet in 158 of 184, missed measured ordered moments by 0.3 μB on average, and gave an order to 10 of 11 that really have none. Its competing phases and elements may have used any of our builds. Put on one zero, their energies agreed within 0.13 meV per atom in nine of ten, but about one magnetic run in fifty ended in another state."}, "notes": ["The moments are spins alone, and a site's is that within a sphere whose radius is about 0.4 of its atom's shortest bond.", "A label such as Cl1 counts that element's sites, in the structure's order.", "The values with spin–orbit coupling rest on a further run, with no atom moved and the spins started along c. All the others leave it out."], "caution": "Some of these results are doubtful; see the notes after them.", "values": {"magnetic_order": "antiferromagnetic", "kind_of_order_is_decided_in_this_method": true, "net_moment_μB_per_formula_unit": 0.0, "site_moments_μB": {"Fe": [3.82, -3.82], "Pd": [0.47, -0.47], "Cl1": [0.14, -0.14], "Cl2": [0.15, -0.15], "Cl3": [0.08, -0.08]}, "with_spin_orbit": {"sizes_of_spin_moments_μB": {"Fe": 3.82, "Pd": 0.46}}, "without_it_on_the_same_k_points": {"sizes_of_spin_moments_μB": {"Fe": 3.82, "Pd": 0.47}}, "list_of_orders": [{"order": "the ground state's order (spins opposed in none of the Fe–Fe pairs at 4.63 Å, none at 4.77 Å and all at 6.08 Å)", "energy_meV_per_magnetic_atom": -6.4}, {"order": "spins opposed in none of the Fe–Fe pairs at 4.63 Å, all at 4.77 Å and none at 6.08 Å", "energy_meV_per_magnetic_atom": -5.8}, {"order": "spins opposed in none of the Fe–Fe pairs at 4.63 Å, all at 4.77 Å and all at 6.08 Å", "energy_meV_per_magnetic_atom": -4.4}, {"order": "parallel spins on Fe with Pd opposed", "energy_meV_per_magnetic_atom": 0}, {"order": "spins opposed in all of the Fe–Fe pairs at 4.63 Å, half at 4.77 Å and half at 6.08 Å", "energy_meV_per_magnetic_atom": 49}]}, "structure": {"cell": {"a": 12.613, "b": 6.67, "c": 8.045, "beta": 111.33}, "sites": [["Tl", "2a", 0, 0, 0], ["Fe", "4i", 0.1933, 0, 0.6635], ["Pd", "2d", 0, 0.5, 0.5], ["Cl", "4i", 0.1867, 0, 0.3874], ["Cl", "4i", 0.3693, 0, 0.8512], ["Cl", "8j", 0.0969, 0.2548, 0.7253]], "relaxed_in": "r²SCAN+U+rVV10 (U = 2.5 eV on Fe)", "starting_structure": "a calculated one from the Alexandria database"}, "ground_state": {"method": "r²SCAN+U+rVV10", "program": "dft", "energy_above_hull_meV_per_atom": 104}, "notes_on_the_results": {"notes": ["By their coarse meshes of k-points, the list's energies can be several meV off.", "Spins are parallel out to 4.78 Å, and opposed in all of the Fe–Fe pairs at 6.07 Å and in none at 6.67 Å. The spins form (001) layers 2.5 to 5.0 Å apart, two up and two down.", "This is the lowest state found from 28 collinear starts. The list's distances and energies, per Fe, are from rougher runs with fewer k-points, on the structure relaxed from parallel spins. With the two compared states relaxed and with the full k-points, this state lies 6.6 meV per Fe below the state whose large Fe spins are parallel. The list leaves out further states, from +54 up.", "The crystal has moments on Pd, which has no U, and in our tests on such compounds the gap in r²SCAN+U+rVV10 was typically a third of HSE06's."]}}